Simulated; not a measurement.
{"formula": "SnB2O3F2", "space_group": "P31m", "property": "refractive index and optical absorption", "method": {"name": "r²SCAN by independent particles, moved to HSE06's gap, without excitons, local fields, phonons or spin–orbit coupling", "program": "dft", "known_error": "In our tests on 54 crystals with direct gaps over 1.2 eV, it missed the refractive index measured below the gap by 3% on average, while Abbe numbers were about a quarter too high, and absorption near the edge was often only half the measured."}, "notes": ["Local fields would lower the index and the absorption most for light polarised perpendicular to its layers. In our tests on four layered semiconductors, that index less the one within the layers was 0.2 to 0.6 too high, so a large birefringence may be half the real one, and a small one many times too small or of the wrong sign.", "The remaining notes are on the crystal's structure and ground state.", "The gap in r²SCAN is typically 20 to 30% too narrow, by our tests."], "values": {"refractive_index_at_long_wavelengths": 1.8, "electronic_permittivity": 3.24, "refractive_index_at_589_nm": 1.83, "refractive_index_at_589_nm_by_polarisation": {"across c": 1.84, "along c": 1.82}, "birefringence_at_long_wavelengths": 0.015, "birefringence_at_589_nm": 0.017, "abbe_number": 39, "onset_of_direct_absorption_at_1_per_μm_eV": 5.96, "onset_above_band_gap_eV": 0.2, "onset_of_direct_absorption_at_10_per_μm_eV": 6.01, "direct_absorption_at_589_nm_per_μm": 0, "efficiency_of_an_ideal_solar_cell_0.5_μm_thick_by_direct_absorption_percent": 0.0}, "structure": {"cell": {"a": 4.509, "c": 4.78}, "sites": [["Sn", "1a", 0, 0, 0], ["B", "2b", "1/3", "2/3", 0.3987], ["O", "3c", 0.3941, 0, 0.2948], ["F", "2b", "1/3", "2/3", 0.6945]], "relaxed_in": "r²SCAN", "starting_structure": "a calculated one from the Open Quantum Materials Database"}, "ground_state": {"method": "r²SCAN", "program": "dft", "energy_above_hull_meV_per_atom": 0, "magnetic_order": "none"}, "notes_on_the_results": {"notes": ["Every transition is moved up by 0.78 eV, which makes the least direct gap 5.96 eV, as in HSE06. The band gap in HSE06 is 5.75 eV, and without phonons nothing is absorbed between the two.", "The transition across r²SCAN's least direct gap, at M, is allowed: its Kane energy 2|p|²/m is 2.4 eV, as a mean over polarisations (3.6 across c and 0.00 along c).", "Some polarisation reaches 1 per μm at 5.96 eV, and at 6.17 eV all of them do, a spread of 0.22 eV. By axis, it is first reached at 5.96 eV across c and 6.17 eV along c.", "Up to 13 eV, the mean ε₂, smoothed, has peaks of 6.4 at 7.4 eV, 2.8 at 9.6 eV and 1.2 at 12.2 eV.", "The onsets share the error of HSE06's gap. In our tests on crystals other than halides to which it gave 4 to 6 eV, HSE06 missed 14 measured band gaps by 0.4 eV on average, nearly always too narrow, and 28 edges of absorption by as much, either way."]}, "run_times": {"this_property": ["HSE06 single point with band energies (8 atoms, 4×4×4 k-mesh, bands at 1 k-point): 7 s on 16 vCPUs (AMD EPYC).", "r²SCAN single point with independent-particle optics, 2 runs (8 atoms, 6×6×6 k-mesh): 4 s (1 k-point for the optics, 15 empty bands) and 4.8 min (21 empty bands) on 4 vCPUs.", "Together these used 21 vCPU-minutes."]}}